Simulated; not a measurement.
{"formula": "PbClF", "space_group": "P4/nmm", "property": "shifts of the vibrations at Γ with pressure", "method": {"name": "harmonic modes at Γ, from force constants by perturbation theory in r²SCAN, in cells with 2% less and more volume, with the shape and atoms relaxed", "program": "The DFT code, with our own scripts for the modes and their slopes", "known_error": "In our tests on 14 insulators without moments, half of 62 measured slopes, all under 10 cm⁻¹ per GPa, were met within 0.4, and nine in ten within 1.1."}, "notes": ["A Grüneisen parameter is −d ln ν/d ln V, and a slope is that times the frequency over the bulk modulus, both at zero pressure and 0 K.", "Under 50 cm⁻¹ neither a Grüneisen parameter nor a slope counts as a value, since a small error in the forces can change them much.", "In our tests, two codes' Grüneisen parameters differed by up to 0.15 for lines above 170 cm⁻¹, and mostly by up to 0.4 for those from 90 to 150, and none under 90 was compared. For a line near 90 cm⁻¹ that pressure softens fast, they were −5.9 and −4.4.", "Polar modes are taken at their transverse frequencies.", "The vibrations are calculated without spin–orbit coupling, which can shift them with such heavy atoms.", "The remaining notes are on the crystal's structure and ground state.", "Without spin–orbit coupling, the gap in r²SCAN of a halide of Tl or Pb is typically about 10% too narrow.", "With spin–orbit coupling a gap in r²SCAN is usually too narrow, so it needn't be nearer the real one than the gap without."], "values": {"highest_mode_slope_cm-1_per_GPa": 4.6, "highest_mode_gruneisen_parameter": 0.85, "least_gruneisen_parameter_of_modes_from_50_cm-1": 0.85, "modes": [{"frequency_cm-1": 43, "symmetry": "Eg", "allowed_in": "Raman", "gruneisen_parameter": null, "slope_cm-1_per_GPa": null, "kinetic_energy_and_motion": "Pb 100%"}, {"frequency_cm-1": 68, "symmetry": "Eu", "allowed_in": "infrared", "gruneisen_parameter": 8.2, "slope_cm-1_per_GPa": 10.4, "kinetic_energy_and_motion": "Cl 68%, Pb 20%"}, {"frequency_cm-1": 84, "symmetry": "A2u", "allowed_in": "infrared", "gruneisen_parameter": 4.2, "slope_cm-1_per_GPa": 6.7, "kinetic_energy_and_motion": "Cl 73%, Pb 19%"}, {"frequency_cm-1": 106, "symmetry": "A1g", "allowed_in": "Raman", "gruneisen_parameter": 2.4, "slope_cm-1_per_GPa": 4.7, "kinetic_energy_and_motion": "Pb 92%"}, {"frequency_cm-1": 131, "symmetry": "Eg", "allowed_in": "Raman", "gruneisen_parameter": 3.1, "slope_cm-1_per_GPa": 7.5, "kinetic_energy_and_motion": "Cl 99%"}, {"frequency_cm-1": 163, "symmetry": "A1g", "allowed_in": "Raman", "gruneisen_parameter": 1.6, "slope_cm-1_per_GPa": 4.9, "kinetic_energy_and_motion": "Cl 92%"}, {"frequency_cm-1": 172, "symmetry": "Eu", "allowed_in": "infrared", "gruneisen_parameter": 1.81, "slope_cm-1_per_GPa": 5.8, "kinetic_energy_and_motion": "F 81%, Cl 18%"}, {"frequency_cm-1": 227, "symmetry": "B1g", "allowed_in": "Raman", "gruneisen_parameter": 1.3, "slope_cm-1_per_GPa": 5.5, "kinetic_energy_and_motion": "F 100%"}, {"frequency_cm-1": 239, "symmetry": "Eg", "allowed_in": "Raman", "gruneisen_parameter": 1.19, "slope_cm-1_per_GPa": 5.3, "kinetic_energy_and_motion": "F 98%"}, {"frequency_cm-1": 293, "symmetry": "A2u", "allowed_in": "infrared", "gruneisen_parameter": 0.85, "slope_cm-1_per_GPa": 4.6, "kinetic_energy_and_motion": "F 85%"}], "bulk_modulus_GPa": 54, "percent_change_of_axes_for_1_percent_of_volume": {"a": 0.24, "c": 0.53}}, "structure": {"origin_choice": 2, "cell": {"a": 4.108, "c": 7.262}, "sites": [["Pb", "2c", 0.25, 0.25, 0.2043], ["Cl", "2c", 0.25, 0.25, 0.6502], ["F", "2a", 0.75, 0.25, 0]], "relaxed_in": "r²SCAN", "starting_structure": "a measured one from the Crystallography Open Database"}, "ground_state": {"method": "r²SCAN", "program": "dft", "energy_above_hull_meV_per_atom": 0, "magnetic_order": "none"}, "notes_on_the_results": {"notes": ["A separate calculation of its harmonic spectrum, by frozen waves, found no imaginary mode at its own wavevectors."]}, "run_times": {"this_property": ["r²SCAN relaxation in a fixed cell, 7 runs (6 atoms, 294 k-points): from 9 s (1 step) to 18 s (4 steps) on 4 vCPUs (AMD EPYC), summing to 90 s.", "r²SCAN DFPT Γ-point phonons with their ground state, 3 runs (6 atoms, 72 k-points): 25 to 27 s each on 4 vCPUs (Intel Xeon), summing to 78 s.", "Together these used 11 vCPU-minutes."]}}